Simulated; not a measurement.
{"formula": "RbTaTe3", "space_group": "P6_3/mmc", "property": "electric field gradients and quadrupole couplings", "method": {"name": "r²SCAN+rVV10", "program": "dft", "known_error": "In our tests on 74 crystals, 83 quadrupole couplings of various elements lay typically 10% from the measured ones, and within 25% four times in five, though small ones can be far off."}, "notes": ["The gradients are for atoms at rest. Vzz is the tensor's principal value of largest size. A coupling is the size of eQVzz/h, for the isotope's tabulated quadrupole moment Q (Stone, IAEA, INDC(NDS)-0833, 2021).", "Spin–orbit coupling is left out, which can move the gradients at and beside Ta and Te. In our tests it moved some heavy elements' by next to nothing, and Bi's in Bi₂Se₃ by over half."], "caution": "Some of these results are doubtful; see the notes after them.", "structure": {"cell": {"a": 7.917, "c": 6.288}, "sites": [["Rb", "2c", "1/3", "2/3", 0.25], ["Ta", "2a", 0, 0, 0], ["Te", "6h", 0.832, 0.664, 0.25]], "relaxed_in": "r²SCAN+rVV10", "starting_structure": "a calculated one, made by putting other elements into a structure from the Materials Project or the Crystallography Open Database and relaxing it with the learned potential PET-OMat"}, "values": {"sites": {"Rb": {"Vzz_1e21_V_per_m2": 0.97, "asymmetry": 0.0, "Vzz_axis": "along c", "isotope": "87Rb", "quadrupole_coupling_size_MHz": 3.12, "highest_NQR_line_MHz": 1.56}, "Ta": {"Vzz_1e21_V_per_m2": -14.7, "asymmetry": 0.0, "isotope": "181Ta", "quadrupole_coupling_size_MHz": 1127, "highest_NQR_line_MHz": 242}, "Te": {"Vzz_1e21_V_per_m2": 13.2, "asymmetry": 1.0}}}, "ground_state": {"method": "r²SCAN+rVV10", "program": "dft", "energy_above_hull_meV_per_atom": 17, "magnetic_order": "none"}, "notes_on_the_results": {"notes": ["At Ta and Te, a coarser mesh of k-points may change the gradient by up to a quarter, or by 0.04 × 10²¹ V/m² where it is small.", "Where the asymmetry is near 1, Vzz's sign and axis say little.", "The remaining notes are on the crystal's structure and ground state.", "The crystal's relaxation began in space group P6_3mc with 10 atoms in the primitive cell, and ended within 0.03 Å of the higher symmetry of space group P6_3/mmc.", "The crystal lies 17 meV per atom above another structure of this formula, one from our own calculations in space group C222_1."]}, "run_times": {"this_property": ["r²SCAN+rVV10 single point with electric field gradients, 2 runs (10 atoms): 16 s (640 k-points) and 44 s (1,573 k-points) on 16 vCPUs (Intel Xeon)."]}}